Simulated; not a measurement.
{"formula": "RbCuZrS3", "space_group": "Cmcm", "property": "an insulator's band gap by Slater's half-occupation idea, a semilocal stand-in for GW", "method": {"name": "the DFT-1/2 method, starting from the crystal as relaxed in r²SCAN", "program": "VASP 6.6.1; Quantum ESPRESSO 7.5 for the free atoms' tabulated potentials", "run_in": "PBEsol-1/2", "in_general": "Ferreira, Marques and Teles's method (2008) adds to PBEsol the change in an atom's potential on losing half an electron, cut off to give the widest gap. It is self-consistent, without spin–orbit coupling. Against Tran and Blaha's measured gaps (2017), ours average 0.3 eV too wide for 32 semiconductors (at worst 1.0), and too narrow for five wide-gap oxides (0.5), seven wide-gap halides (1.0), and copper(I) oxide and halides (0.9). Quantum ESPRESSO's atomic code gives that change in the potential, and VASP the levels. Our own scripts trim the change, add it to the PAW data, choose the shells and radii, and find the band edges.", "caveats": ["The compounds of copper(I) that we compared with measurement have much Cu d at the top too. On average the gaps of three halides and an oxide came out 0.9 eV too narrow, and those of six chalcopyrites with S, Se or Te 0.3 eV.", "Its base functional and its rule for d shells were kept here partly because the alternatives overshot measured gaps further, and this crystal may have been among those compared."]}, "values": {"band_gap_in_PBEsol-1/2_in_eV": 2.1, "excess_of_the_least_direct_gap_over_the_band_gap_in_PBEsol-1/2_in_eV": 0}, "structure": {"cell": {"a": 3.767, "b": 14.742, "c": 9.83}, "sites": [["Rb", "4c", 0, 0.2571, 0.25], ["Cu", "4c", 0, 0.5345, 0.25], ["Zr", "4a", 0, 0, 0], ["S", "4c", 0, 0.9416, 0.25], ["S", "8f", 0, 0.3841, 0.553]], "relaxed_in": "r²SCAN", "starting_structure": "a calculated one from the Alexandria database"}, "notes_on_the_results": {"notes": ["Band gap in PBEsol-1/2, by VASP, on the structure that r²SCAN gave: 2.10 eV, direct, at Γ.", "In plain PBEsol, the valence top's projection on the atoms' orbitals is 51% S p and 47% Cu d. Half an electron was taken from each of S 3p and Cu 3d.", "The radii were scanned on a coarser k-mesh, where plain PBEsol gives a gap of 0.58 eV. Each shell was scanned with the other kept shells corrected. With S 3p's potential cut off at 1.60, 1.87 and 2.19 Å, the gap is 2.02, 2.10 and 2.00 eV, against 1.27 without it, so 1.86 Å was taken, at the peak of a curve through those. With Cu 3d's potential cut off at 2.15, 2.51 and 2.94 Å, the gap is 1.99, 2.10 and 1.99 eV, against 1.10 without it, so 2.51 Å was taken.", "With the correction, the projection is 56% Cu d and 43% S p at the valence top, and 71% Zr d at the conduction bottom. The compounds of copper(I) that we compared with measurement have much Cu d at the top too. On average the gaps of three halides and an oxide came out 0.9 eV too narrow, and those of six chalcopyrites with S, Se or Te 0.3 eV.", "Band gap in r²SCAN itself, by our DFT code in the ground state: 0.85 eV, direct, at Γ."]}, "run_times": {"this_calculation": ["VASP, PBEsol-1/2 ground state and band-edge search, with the coarser runs that choose the correction (12 atoms, 80 k-points): 8.9 min on 16 vCPUs (AMD EPYC)."]}}